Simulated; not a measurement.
{"formula": "MgGe(SO4)3", "space_group": "R3c", "property": "large polarons", "method": {"name": "r²SCAN, by Fröhlich's model and Feynman's solution of it, from the band masses, the Born charges and the vibrations at Γ", "program": "dft", "known_error": "In our tests on six simple semiconductors and halides, the electrons' coupling lay within 20% of the value that follows from measurements in five (listed by Devreese, arXiv:cond-mat/0004497) and was half of it in CuCl (whose measured phonon we took from memory), and holes, edges of d or f bands and compounds of Pb, Bi or Po weren't tested."}, "notes": ["Masses are in electron masses, at the polar phonons' energy from each band edge, and α is the Fröhlich coupling. The model leaves out short-range forces, which can trap a carrier whatever its α.", "The remaining notes are on the crystal's structure and ground state.", "The gap in r²SCAN is typically 20 to 30% too narrow, by our tests."], "caution": "Some of these results are doubtful; see the notes after them.", "structure": {"cell": {"a": 8.139, "c": 22.682}, "sites": [["Mg", "6a", 0, 0, 0.0018], ["Ge", "6a", 0, 0, 0.2024], ["S", "18b", 0.0625, 0.3688, 0.2724], ["O", "18b", 0.0537, 0.2137, 0.5592], ["O", "18b", 0.0902, 0.207, 0.2543], ["O", "18b", 0.1009, 0.463, 0.6242], ["O", "18b", 0.1988, 0.4431, 0.3247]], "relaxed_in": "r²SCAN", "starting_structure": "a calculated one from the Materials Project"}, "values": {"electron_frohlich_coupling": 2.4, "electron_polaron_binding_meV": 175, "electron_polaron_mass_m_e": 0.74, "hole_frohlich_coupling": 9.97, "hole_polaron_binding_meV": null, "hole_polaron_mass_m_e": null, "mean_longitudinal_polar_phonon_meV": 70}, "ground_state": {"method": "r²SCAN", "program": "dft", "energy_above_hull_meV_per_atom": 3, "magnetic_order": "none"}, "notes_on_the_results": {"notes": ["ε∞ is 2.51 and ε₀ is 6.28, and 1/ε∞ − 1/ε₀, as a mean over directions, is 0.240. The longitudinal polar modes that screen most lie between 31 and 167 meV. One mean stands for them only roughly.", "Electrons, at Γ: the conductivity mass is 0.46, and α uses ⟨√m⟩² = 0.46. Summed over the polar modes, α is 2.40, and with a mean phonon of 70 meV the length √(ħ/2mω) is 10.8 Å. The polaron is bound by 175 meV, and its mass is 0.74.", "Holes, at Γ: the conductivity mass is 7.2, and α uses ⟨√m⟩² = 8.0, over 2 bands. Summed over the polar modes, α is 9.97, and with a mean phonon of 70 meV the length √(ħ/2mω) is 2.6 Å. The polaron is bound by 944 meV, and its mass is 1300. With the band's anisotropy, the coupling is taken to add to the polaron's mass as α = 11.06 would in a round band. The bands' mixing, which is left out, would make the polaron heavier. By direction and band, the masses run from about 3.7 to 14 or more, so one mass stands for them only roughly. The polaron's binding and mass count as no value, since so strongly coupled a carrier may well trap itself and hop, which a large polaron's model doesn't describe.", "The remaining notes are on the crystal's structure and ground state.", "The crystal's relaxation moved far from the starting structure."]}, "run_times": {"this_property": ["r²SCAN DFPT Γ-point phonons, permittivity and Born charges with their ground state (34 atoms, 25 k-points, further k-points of its own for the field's response): 91 s on 16 vCPUs (AMD EPYC).", "r²SCAN single point with band energies (34 atoms, 25 k-points, bands at 56 k-points): 29 s on 16 vCPUs (Intel Xeon).", "Together these used 32 vCPU-minutes."]}}